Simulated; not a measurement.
{"film": "Ti5Si3", "face": "Ti₅Si₃(0001)", "precursor": "Ti(CH3CH(CH3)O)4", "co_reactants": ["SiH2Cl2"], "about": "A calculated cycle of thermal atomic layer deposition (ALD), in growth on one face of the film itself, so it says nothing of nucleation on another material. Its values are calculated, and use a measurement only where they say so. The precursor and the process may never have been tried, and volatility wasn't calculated. * marks an adsorbed species, (g) a gas and (s) a solid. Formulas show which atoms are joined, and no multiple bonds.", "caveat": "In rev-vdW-DF2's tests of this slab with Cl, CO and an adatom, a finer k-mesh than the energies' moved an energy of adsorption by up to 0.005 eV (0.2%), and more held layers by 0.08 eV (3.8%), where the percentages are of those energies' mean size. The moments lie in the slab's held underside, and the calculated crystal has none. They vary by a few μB a cell with the method and the k-mesh, at little cost in energy. r²SCAN+rVV10 would make the clean slab a stronger magnet, and 10 meV an atom lower than without spin, but that state isn't used.", "series": ["Thermal ALD on Ti₅Si₃(0001) with SiH2Cl2, in which the metal's precursor changes", "Thermal ALD on Ti₅Si₃(0001) from Ti(CH3CH(CH3)O)4, in which the co-reactant changes", "Thermal ALD from Ti(CH3CH(CH3)O)4 and SiH2Cl2, in which the film or its face changes"], "conditions": "Ti(CH3CH(CH3)O)4 at 10 Pa for 2 s, then SiH2Cl2 at 100 Pa for 10 s, each followed by 5 s in vacuum.", "method": {"slab": "The slab was cut from the crystal at rev-vdW-DF2's lattice (a = 7.444, c = 5.105 Å), and is 7.7 Å thick, with its lowest 53% of atoms held and Si and Ti outermost. In rev-vdW-DF2 it had the lowest surface energy of 13 endings of 3 low-index faces that aren't polar, each in its smallest cell, at chemical potentials midway between those of the film's equilibria with its two neighbouring solids. It's a magnet in rev-vdW-DF2, with up to 0.3 μB on an atom, and the learned potentials that proposed its structures take no spin.", "dft": "Plane-wave PAW DFT in our DFT code. Each adsorbed fragment and each step was calculated alone on a slab about 11 to 14 Å wide. Learned potentials proposed poses and paths, and rev-vdW-DF2 gave the structures and the adsorbates' harmonic vibrations. r²SCAN+rVV10, optB88-vdW and RPBE are single points on those. optB88-vdW is close kin to rev-vdW-DF2, so their agreement shows little. RPBE has no dispersion, and can leave a molecule unbound on those structures, which acts as a false barrier to its landing, so its kinetics means little for bulky precursors. r²SCAN+rVV10 would make this slab a magnet, so for states with a moment it ran without spin, and rev-vdW-DF2's change with spin was added. ", "network": "The steps were listed by rule: the loss of each ligand, the scissions of small fragments, chosen transfers of H and of ligands, and the ways to volatile products. A step outside that list may be faster. A metal complex or silane that any of our cycles doses is taken only in the pose in which it lands, even where a step makes it on the face. Some have a form that is lower by 0.2 to about 2 eV, so such a step can be far too slow. A larger ligand breaks down only by the one or two routes that a rough search with the learned potential PET-MAD found easiest, and takes H in one order. That choice matters: for one Ru precursor, adding other cycles' carbon fragments cut the growth 7 to 600 times, and the precursor's own deposition thousands of times.", "rates": "Harmonic transition-state theory, on the adsorbates' own modes less a saddle's lowest, with those under 50 cm⁻¹ raised to that, and ideal gases with their full entropy. There's no tunnelling, and equivalent paths count once. Diffusion and a molecule's landing in its adsorbed state are assumed to have no barrier. An atom joins or leaves a solid, with no barrier, as a bare adatom. On a flat face a lone one usually lies well above the solid, so the last ligand may leave more easily at a real step or island. A metal atom can also do so with one of the face's O, as at a kink, and in a further run with one halogen. Either can give etching, which may or may not be real. Where DFT's layers of a compound film's own elements, or of Al or Zn, gather into islands, atoms also pass straight between those and the solids, which can speed etching as well as growth, though a step's values are a lone adatom's. Other atoms first have to leave theirs.", "simulation": "Our own mean-field rate equations, with 15 sites a nm² and nothing fitted to measurements, ran from the clean face for up to 100 cycles. Residues can go on building up for thousands, so even a growth that isn't marked as still changing may later fall, or stop. By-products never return, one with a metal, Si or B but no C or H leaves no faster than its vapour pressure in that functional allows (where it isn't also a reactant, and the calculated solids and 100 Pa of O2 can make it up; RPBE's is often many powers of ten above the others', and can give false etching), and the face keeps its structure. In a cycle, residues stay on top and block the face, and a solid that their chemical potentials favour is only noted. The precursor was also run by itself, on the steps that all its cycles on this face share, and once more with its metal's carbides, nitrides, oxides and phosphides free to grow and one atomic layer of the film within reach. Any carbon of its own can also become graphite, with no barrier, in a third such run, and in no other. In those three its own O, and its N except on a nitride, are crowded as its other fragments are. No other solid has a surface of its own, so the model can miss the growth of an oxide that ends a real window. The cycles ended sooner only where they repeated exactly, or were very slow to integrate. Any others are marked as still changing if their deposit varied by over 5% plus 0.005 atoms a nm² in the last 30, unless they swing. A swing's mean can depend on the time steps. The metal and each calculated compound of the film's two elements can grow, with no barrier to nucleation or to mixing, though a bare metal atom reaches a compound only through its pure solid, and one atomic layer of the earlier film can react in each cycle, or in the whole of a reactant's run by itself. Many windows rest on that depth. Si or B that nothing takes up stays adsorbed, so its dose limits itself by assumption. Bare foreign adatoms that are under 1e-20 a site name no solid, unless the face also holds islands of them, or bare carbon chains.", "crowding": "A fragment's binding weakens as in DFT's layers of it, or of one with the same two or more atoms other than H, and steeply beyond the densest, which a small cell can make too sharp for a large ligand. Any other, and NH3, is raised by the layer's spreading pressure times its van der Waals footprint, and if it's volatile by at most its binding. Any attraction in DFT's layers is left out, unless single atoms gather into islands. A gas with a calculated vapour pressure counts as volatile above 1e-4 Pa, a sharp switch that can itself start or stop the growth. Only this cycle's own layers lend their curves, so another cycle on this face may crowd the same fragment differently. A molecule that may lie on top of the layer takes almost no room, so one that evaporates slowly can pile up past a layer. A metal complex's saddle is raised as its reactants are, and any other by the mean of its two sides. There are no hydrogen bonds between unlike species, so NH3 and H2O are hindered too much. In 5678 of our rev-vdW-DF2 calculations of a fragment or a saddle in a layer of another, made after this rule was chosen, the mean rise was 0.52 eV, and 0.80 eV by this rule, whose mean error was 0.50 eV (77% of the rises' mean size). 40% of those layers were of O, CO, Cl or F, and 75% on pure metals. A full layer can jam, since a step's products need their whole size in it, which can give a false lack of growth. Growth can be very sensitive to those sizes: making one residue 7% smaller cut one cycle's a hundredfold, and giving fragments that differ only in H their own sizes, in place of one, moved some onsets by over 200 K, in several functionals alike. The model also assumes that H crowds only H, that bare metal atoms crowd only each other, that a co-reactant's own O, N, halogen, Si, B, Al or Zn species crowd only each other (but for O beside a halide or oxide precursor), and that all the rest crowd each other. In DFT's layers those groups do crowd each other. The assumption stands in for a real layer's defects and for reactions on top of it, so the groups' amounts can add up to more than a real face holds. One further run has a single group. Where a layer was calculated in two cells, and its lone fragment binds more strongly in the wider one than in the narrower, that gain is left out, as is any smaller repulsion."}, "checks_against_measurements": ["This model missed our pass mark against published processes (70% of each outcome right, and temperatures within 50 K, better than guessing their median and 75% in order). So did an earlier version, whose cases guided its changes. It ran at its own doses, on flat faces, and is fitted to no case, but wasn't built blind to any. Growth counted, self-limited or not, at any temperature that the paper tried, unless one foreign solid stayed favoured. The figures are rev-vdW-DF2's. Its new cases are too few for a pass. Of 6 processes that grew the metal, it grew it in 3, but all of those are just old cases with one more dose. In 6 that grew an oxide or a nitride, it grew no metal, but nothing else either. For 7 precursors, its temperatures of decomposition were a mean 219 K from the published ones (42% of the absolute temperature; +162 K with its sign), or 120 K (23%; +40 K) if their carbon can become graphite, against 85 K for guessing their median. Many of the published ones are only upper bounds, and one is disputed. On the old cases, which are no test of the changes, it grew the metal in 19 of the 24 that did (RPBE in 4, and rev-vdW-DF2 in 2 if every adsorbate crowds every other), and wrongly in 3 of the 11 that didn't. It was off by 78 K (16%; +58 K) in 18 lowest reported temperatures of growth, against 47 K for guessing, and by 267 K (50%; +255 K) in 8 of decomposition, or 126 K (24%; +37 K) with graphite, against 86 K. Temperatures outside 50 to 650 °C count as those ends, and without graphite 9 of the 15 precursors didn't decompose below 650 °C. Most of the processes that grew the metal burn the ligands of Ru, Rh or Ir, and none confirms the model's growth from a chloride, or of a silicide or an aluminide.", "The model also missed our pass mark on published processes for Co, Cu, Ni, Pt, W and four nitrides, with no silicide or aluminide among them. They were listed beforehand, but the model was then changed after runs on closely related cycles, and a few weren't calculated. In rev-vdW-DF2 it grew the metal in 13 of 15 that did (7 if every adsorbate crowds every other, and 4 in RPBE), though two of those were only a Cu precursor's own decomposition. The count stayed at 13 until more of nitrogen's steps were added, which made it 14, but that came after these results had been seen, so the gain is no test. It grew the metal in just 2 of 12 more that had been set aside as poorer tests. It grew a conducting nitride in 2 of 10 that did, and only from 450 °C. Of 28 that gave an oxide, another nitride or nothing, it wrongly grew the conductor in 11 (4 with that crowding), and nothing in 14. With O₂ or O₃ as the only co-reactant, all 12 processes of Co, Cu, Ni and W really gave oxides, but it gave the metal in 7. It was off by a mean 122 K (23% of the absolute temperature; +89 K with its sign) in 11 lowest reported temperatures of growth, most of all on the nitrides, against 79 K for guessing their median. In 11 temperatures of decomposition, many only bounds and none on Cu or Ni, it was off by 264 K (51%; +264 K), or 135 K (26%; +84 K) with graphite, against 66 K. Those figures count as 650 °C the 2 that didn't grow below that, and the 7 that didn't decompose (1 with graphite).", "Against the tabulated enthalpies of 26 whole reactions of 12 precursors (halides, carbonyls and RuO₄), for each molecule of precursor, the mean absolute error was 1.57 eV (47% of the mean size) in rev-vdW-DF2, 1.59 (47%) in r²SCAN+rVV10, 1.94 (57%) in optB88-vdW and 1.76 (52%) in RPBE. Every one was too far uphill in every method, so the methods' spread doesn't show this error. VASP repeated three of them in all but RPBE, and was a further 0.05 to 0.36 eV uphill (2% to 13% of the error). In rev-vdW-DF2, 93 differences between them of over 0.3 eV (5.1 on average) were 15% off, and 95% had the right sign. So rev-vdW-DF2 missed our pass mark (0.5 eV and 15%). For 3 that burn two precursors' ligands, the mean absolute error was 5.53 eV (8.9% of the mean size) in rev-vdW-DF2, 4.46 (7.1%) in r²SCAN+rVV10, 5.67 (9.1%) in optB88-vdW and 4.88 (7.8%) in RPBE. So rev-vdW-DF2 missed our pass mark (the same).", "Against 15 barriers of small molecules on Ru, Rh, Ir and NiAl, derived from measurements (three are those of functionals that match molecular beams, one of them RPBE), the mean absolute error was 0.41 eV (46% of the mean size) in rev-vdW-DF2, 0.50 (55%) in r²SCAN+rVV10, 0.35 (39%) in optB88-vdW and 0.16 (18%) in RPBE. On average rev-vdW-DF2 put the 7 from the gas 0.56 eV (77%) too low, the 5 splittings on the surface 0.29 eV (31%) too low and the 3 recombinations 0.28 eV (22%) too high. In rev-vdW-DF2, 29 differences between them of over 0.2 eV (0.87 on average) were 58% off, and 86% had the right sign. So rev-vdW-DF2 missed our pass mark (0.2 eV and 25%, with differences under 50% off and 85% right in sign). RPBE met it. Trends between faces are barely tested. No measured case had a halogen, a precursor or a large ligand, or was on Mo or a silicide.", "Against 9 binding energies of H, O and small molecules on Ru, Rh and Ir, derived from measurements, the mean absolute error was 0.33 eV (29% of the mean size) in rev-vdW-DF2, 0.49 (43%) in r²SCAN+rVV10, 0.33 (29%) in optB88-vdW and 0.29 (25%) in RPBE. In rev-vdW-DF2, all of them were too strong. RPBE's error is mostly that of NH₃ and two alkanes, which it binds too weakly or not at all. In rev-vdW-DF2, 7 differences between them of over 0.2 eV (0.61 on average) were 25% off, and 100% had the right sign. So rev-vdW-DF2 missed our pass mark (0.2 eV and 25%, with differences under 50% off and 85% right in sign). Trends between faces are barely tested. No measured case had a halogen, a precursor or a large ligand, or was on Mo or a compound."], "this_network": {"fragments": 85, "steps": {"with a saddle": 117, "with no saddle on their lowest proposed path": 10, "with an estimated top": 2, "dropped, since a fragment of theirs falls apart by itself": 1}, "layers": 17}, "how_steps_are_given": "Each functional's list is the reaction energy and the barrier (electronic, in eV), and log10 of the rate constant per second at 200, 300 and 400 °C. All are for the bare face, and count from reactants that lie apart, so crowding changes them. A rate is the constant times each reactant's coverage, and a landing's is for one site at its dose's pressure. The bonds and the prefactor are rev-vdW-DF2's, and the prefactor goes with the electronic barrier at 300 °C. The lists of fastest steps rank only scissions, chosen transfers and desorption, and not additions or most other reverse steps, which may be faster.", "cycle": {"simulation": "rev-vdW-DF2's at 400 °C", "outcome": "etching; a dose converts or removes nearly all of the main solid within reach, so the amounts may depend on that assumed depth", "route": "A closed route for one unit of film, which doesn't run at any useful rate. It's pieced together from the commonest steps in any of that simulation's cycles, with a preference for taking up a co-reactant and for ordinary by-products.", "net": {"reaction": "5 Ti(CH3CH(CH3)O)4(g) + 9 SiH2Cl2(g) → Ti5Si3(s) + 6 SiHCl3(g) + 20 CH3C(CH3)O(g) + 16 H2(g)", "electronic energy, and free energy at 200, 300 and 400 °C with each gas at 1 bar, in eV": {"rev-vdW-DF2": [29.12, 5.6, 1.47, -2.66], "r²SCAN+rVV10": [31.81, 8.29, 4.16, 0.03], "optB88-vdW": [30.77, 7.25, 3.13, -1.01], "RPBE": [23.72, 0.19, -3.93, -8.06]}, "agreement": "The functionals disagree on the sign at 300 °C, where they differ by up to 8.09 eV, or 255% of its mean size.", "by_other_methods": {"about": "Enthalpy at 298 K, partly from measurement. The gases and the solid's free atoms are in each method, in Gaussians, with rev-vdW-DF2's vibrations. The atoms condense by their elements' measured enthalpies of sublimation (CRC Handbook, 2000), and a compound forms from its elements in rev-vdW-DF2. It has no spin–orbit coupling, whose lowering of a heavy atom would put deposition further downhill. No rate or simulation uses it. Against the tabulated enthalpies of 12 reductions of gaseous halides and oxides by H₂, the mean absolute error was 0.46 eV (20% of the mean size) in ωB97M-V, 0.55 (23%) in ωB97M(2) and 0.35 (15%) in CCSD(T). So ωB97M-V missed our pass mark (0.5 eV and 15%). On the 26 reactions by which the slabs' methods were checked, the mean absolute error was 0.72 eV (21% of the mean size) in ωB97M-V, 0.85 (25%) in ωB97M(2) and 0.32 (9.4%) in CCSD(T). On the 3 that burn ligands, the mean absolute error was 1.68 eV (2.7% of the mean size) in ωB97M-V, 1.68 (2.7%) in ωB97M(2) and 0.32 (2.1%) in CCSD(T) (on the 1 that gave a value). No scored case had Rh or Ir.", "enthalpy_at_25_°C_eV": {"ωB97M-V": 23.11, "ωB97M(2)": 25.19}}}, "doses": [{"dose": "Ti(CH3CH(CH3)O)4", "sum": "5 Ti(CH3CH(CH3)O)4(g) + 3 Si* → Ti5Si3(s) + 20 CH3C(CH3)O(g) + 20 H*", "steps": [{"step": "Ti(CH3CH(CH3)O)4(g) → Ti(CH3CH(CH3)O)4*", "times": "5", "rev-vdW-DF2": [-3.74, 0.0, 3.7, 3.6, 3.6], "r²SCAN+rVV10": [-4.08, 0.0, 3.7, 3.6, 3.6], "optB88-vdW": [-3.95, 0.0, 3.7, 3.6, 3.6], "RPBE": [-0.95, 0.0, 3.3, 1.8, 0.7]}, {"step": "Ti(CH3CH(CH3)O)4* → Ti(CH3CH(CH3)O)3(CH3C(CH3)O)* + H*", "times": "5", "rev-vdW-DF2": [-0.53, 0.57, 8.6, 9.4, 9.9], "r²SCAN+rVV10": [-0.54, 0.69, 7.4, 8.3, 9.0], "optB88-vdW": [-0.51, 0.63, 8.0, 8.9, 9.5], "RPBE": [0.04, 1.09, 3.1, 4.8, 6.0], "bonds_at_the_saddle": "C–H 1.55 Å", "log10_prefactor": 14.4}, {"step": "Ti(CH3CH(CH3)O)3(CH3C(CH3)O)* → Ti(CH3CH(CH3)O)3* + CH3C(CH3)O*", "times": "5", "rev-vdW-DF2": [-1.63, 0.25, 11.4, 11.8, 12.1], "r²SCAN+rVV10": [-1.64, 0.32, 10.7, 11.2, 11.6], "optB88-vdW": [-1.49, 0.3, 10.9, 11.4, 11.8], "RPBE": [-1.7, 0.09, 13.0, 13.1, 13.1], "bonds_at_the_saddle": "Ti–O 2.27 Å", "log10_prefactor": 14.1}, {"step": "Ti(CH3CH(CH3)O)3* → Ti(CH3CH(CH3)O)2* + CH3CH(CH3)O*", "times": "5", "rev-vdW-DF2": [-0.69, 0.58, 7.4, 8.4, 9.1], "r²SCAN+rVV10": [-0.7, 0.66, 6.6, 7.7, 8.5], "optB88-vdW": [-0.58, 0.62, 6.9, 8.0, 8.8], "RPBE": [-0.55, 0.53, 7.9, 8.9, 9.5], "bonds_at_the_saddle": "Ti–O 3.73 Å", "log10_prefactor": 13.5}, {"step": "Ti(CH3CH(CH3)O)2* → Ti(CH3CH(CH3)O)(CH3C(CH3)O)* + H*", "times": "5", "rev-vdW-DF2": [-1.14, 0.33, 10.8, 11.1, 11.4], "r²SCAN+rVV10": [-1.26, 0.35, 10.5, 10.9, 11.2], "optB88-vdW": [-1.04, 0.39, 10.1, 10.5, 10.9], "RPBE": [-0.55, 0.63, 7.5, 8.4, 9.1], "bonds_at_the_saddle": "C–H 1.50 Å", "log10_prefactor": 14.0}, {"step": "Ti(CH3CH(CH3)O)(CH3C(CH3)O)* → Ti(CH3CH(CH3)O)* + CH3C(CH3)O*", "times": "5", "rev-vdW-DF2": [0.14, 0.5, 7.3, 8.2, 8.8], "r²SCAN+rVV10": [0.21, 0.54, 6.8, 7.8, 8.5], "optB88-vdW": [0.12, 0.52, 7.0, 8.0, 8.6], "RPBE": [-0.05, 0.52, 7.0, 8.0, 8.7], "bonds_at_the_saddle": "Ti–O 2.85 Å", "log10_prefactor": 12.6}, {"step": "Ti(CH3CH(CH3)O)* → Ti(CH3C(CH3)O)* + H*", "times": "10", "rev-vdW-DF2": [-1.04, 0.34, 10.6, 11.0, 11.3], "r²SCAN+rVV10": [-1.07, 0.41, 9.9, 10.4, 10.7], "optB88-vdW": [-0.94, 0.4, 10.0, 10.5, 10.8], "RPBE": [-0.48, 0.6, 7.8, 8.7, 9.3], "bonds_at_the_saddle": "C–H 1.50 Å", "log10_prefactor": 14.0}, {"step": "Ti(CH3C(CH3)O)* → Ti* + CH3C(CH3)O*", "times": "10", "rev-vdW-DF2": [0.06, 0.53, 6.7, 7.7, 8.4], "r²SCAN+rVV10": [0.1, 0.59, 6.0, 7.1, 7.9], "optB88-vdW": [0.02, 0.56, 6.3, 7.4, 8.1], "RPBE": [-0.08, 0.63, 5.6, 6.8, 7.6], "bonds_at_the_saddle": "Ti–O 3.75 Å", "log10_prefactor": 12.3}, {"step": "Ti* + CH3CH(CH3)O* → Ti(CH3CH(CH3)O)*", "times": "5", "rev-vdW-DF2": [0.49, 1.18, 0.1, 2.2, 3.7], "r²SCAN+rVV10": [0.48, 1.2, -0.2, 2.0, 3.5], "optB88-vdW": [0.47, 1.16, 0.2, 2.4, 3.9], "RPBE": [0.13, 0.94, 2.6, 4.3, 5.5], "bonds_at_the_saddle": "Ti–O 3.36 Å", "log10_prefactor": 12.6}, {"step": "CH3C(CH3)O* → CH3C(CH3)O(g)", "times": "20", "rev-vdW-DF2": [2.72, 2.72, -10.3, -5.3, -1.9], "r²SCAN+rVV10": [2.88, 2.88, -12.0, -6.7, -3.1], "optB88-vdW": [2.76, 2.76, -10.6, -5.6, -2.1], "RPBE": [1.5, 1.5, 2.8, 5.4, 7.3], "log10_prefactor": 18.6}, {"step": "Ti* → Ti(s)", "times": "5", "reaction_energy_eV": {"rev-vdW-DF2": 0.0, "r²SCAN+rVV10": -0.03, "optB88-vdW": -0.03, "RPBE": 0.03}}, {"step": "5/4 Ti(s) + Si* → 1/4 Ti5Si4(s)", "times": "4", "reaction_energy_eV": {"rev-vdW-DF2": -1.54, "r²SCAN+rVV10": -1.71, "optB88-vdW": -1.47, "RPBE": -1.63}}, {"step": "Ti5Si4(s) → Ti5Si3(s) + Si*", "reaction_energy_eV": {"rev-vdW-DF2": 0.73, "r²SCAN+rVV10": 0.78, "optB88-vdW": 0.71, "RPBE": 0.79}}]}, {"dose": "SiH2Cl2", "sum": "9 SiH2Cl2(g) + 20 H* → 6 SiHCl3(g) + 16 H2(g) + 3 Si*", "steps": [{"step": "SiH2Cl2(g) → SiH2Cl2*", "times": "9", "rev-vdW-DF2": [-2.7, 0.0, 4.9, 4.9, 4.8], "r²SCAN+rVV10": [-2.83, 0.0, 4.9, 4.9, 4.8], "optB88-vdW": [-2.6, 0.0, 4.9, 4.9, 4.8], "RPBE": [-1.68, 0.0, 4.9, 4.9, 4.8]}, {"step": "SiH2Cl2* → SiHCl2* + H*", "times": "6", "rev-vdW-DF2": [-1.22, 0.4, 9.1, 9.7, 10.2], "r²SCAN+rVV10": [-1.27, 0.44, 8.5, 9.3, 9.8], "optB88-vdW": [-1.19, 0.41, 8.9, 9.6, 10.1], "RPBE": [-1.01, 0.44, 8.5, 9.3, 9.8], "bonds_at_the_saddle": "Si–H 2.19 Å", "log10_prefactor": 13.2}, {"step": "SiH2Cl2* → SiH2Cl* + Cl*, with no saddle by assumption", "times": "3", "note": "Many starts of SiH2Cl2* fell apart as they relaxed on the learned potential PET-MAD, so the simulation lets it split and rejoin with no saddle, beside any path that has one. DFT didn't test that.", "reaction_energy_eV": {"rev-vdW-DF2": -1.69, "r²SCAN+rVV10": -1.73, "optB88-vdW": -1.67, "RPBE": -1.35}}, {"step": "SiH2Cl* → SiHCl* + H*", "times": "3", "rev-vdW-DF2": [-0.84, 0.37, 9.3, 9.9, 10.4], "r²SCAN+rVV10": [-0.84, 0.53, 7.6, 8.6, 9.2], "optB88-vdW": [-0.83, 0.37, 9.3, 10.0, 10.4], "RPBE": [-0.76, 0.51, 7.8, 8.7, 9.4], "bonds_at_the_saddle": "Si–H 2.04 Å", "log10_prefactor": 13.2}, {"step": "SiHCl* → SiH* + Cl*", "times": "3", "note": "Its lowest proposed path only rose, with no saddle, so the barrier is a lower bound for that path.", "rev-vdW-DF2": [-1.1, 0.15, 11.4, 11.7, 11.9], "r²SCAN+rVV10": [-1.14, 0.19, 11.0, 11.3, 11.6], "optB88-vdW": [-1.07, 0.12, 11.7, 11.9, 12.1], "RPBE": [-0.89, 0.15, 11.4, 11.7, 11.9], "log10_prefactor": 13.0}, {"step": "SiHCl2* + Cl* → SiHCl3*", "times": "6", "rev-vdW-DF2": [1.95, 2.0, -8.0, -4.2, -1.5], "r²SCAN+rVV10": [2.05, 2.16, -9.7, -5.6, -2.7], "optB88-vdW": [1.89, 1.91, -7.0, -3.4, -0.9], "RPBE": [1.64, 1.82, -6.0, -2.6, -0.2], "bonds_at_the_saddle": "Cl–Si 2.46 Å", "log10_prefactor": 13.4}, {"step": "SiHCl3* → SiHCl3(g)", "times": "6", "rev-vdW-DF2": [2.62, 2.62, -10.5, -5.7, -2.4], "r²SCAN+rVV10": [2.68, 2.68, -11.1, -6.3, -2.9], "optB88-vdW": [2.58, 2.58, -10.0, -5.3, -2.1], "RPBE": [1.41, 1.41, 2.5, 4.9, 6.6], "log10_prefactor": 17.3}, {"step": "SiH* → Si* + H*", "times": "3", "rev-vdW-DF2": [-0.9, 0.25, 10.6, 11.0, 11.3], "r²SCAN+rVV10": [-0.99, 0.23, 10.7, 11.1, 11.4], "optB88-vdW": [-0.88, 0.27, 10.3, 10.7, 11.1], "RPBE": [-0.83, 0.26, 10.5, 10.9, 11.2], "bonds_at_the_saddle": "Si–H 2.11 Å", "log10_prefactor": 13.2}, {"step": "2 H* → H2*", "times": "16", "rev-vdW-DF2": [2.3, 2.41, -12.1, -7.6, -4.4], "r²SCAN+rVV10": [2.49, 2.59, -14.1, -9.2, -5.8], "optB88-vdW": [2.28, 2.4, -12.1, -7.5, -4.4], "RPBE": [2.16, 2.29, -10.9, -6.5, -3.5], "bonds_at_the_saddle": "H–H 0.84 Å", "log10_prefactor": 13.6}, {"step": "H2* → H2(g)", "times": "16", "rev-vdW-DF2": [0.38, 0.38, 10.9, 11.4, 11.8], "r²SCAN+rVV10": [0.42, 0.42, 10.5, 11.1, 11.5], "optB88-vdW": [0.36, 0.36, 11.2, 11.7, 12.0], "RPBE": [0.17, 0.17, 13.0, 13.1, 13.1], "log10_prefactor": 14.8}]}]}, "competing_reactions": {"fastest_steps_of_each_reactant_and_ligand": {"Ti(CH3CH(CH3)O)4*": [{"step": "Ti(CH3CH(CH3)O)4* → Ti(CH3CH(CH3)O)3* + CH3CH(CH3)O*", "rev-vdW-DF2": [-1.67, 0.38, 9.2, 9.9, 10.3], "r²SCAN+rVV10": [-1.68, 0.45, 8.5, 9.3, 9.8], "optB88-vdW": [-1.54, 0.37, 9.3, 9.9, 10.4], "RPBE": [-1.23, 0.66, 6.2, 7.4, 8.2], "bonds_at_the_saddle": "Ti–O 2.50 Å", "log10_prefactor": 13.2}, {"step": "Ti(CH3CH(CH3)O)4* → Ti(CH3CH(CH3)O)3(CH3C(CH3)O)* + H*", "values": "as above"}, {"step": "Ti(CH3CH(CH3)O)4* → Ti(CH3CH(CH2)O)(CH3CH(CH3)O)3* + H*", "rev-vdW-DF2": [-1.28, 0.82, 5.7, 6.9, 7.7], "r²SCAN+rVV10": [-1.31, 0.89, 4.8, 6.2, 7.1], "optB88-vdW": [-1.2, 0.88, 4.9, 6.2, 7.2], "RPBE": [-0.53, 1.31, 0.4, 2.5, 4.0], "bonds_at_the_saddle": "C–H 1.41 Å", "log10_prefactor": 14.0}, {"step": "Ti(CH3CH(CH3)O)4* → Ti(CH3CH(CH3)O)4(g)", "rev-vdW-DF2": [3.74, 3.74, -16.3, -9.5, -4.8], "r²SCAN+rVV10": [4.08, 4.08, -20.0, -12.6, -7.4], "optB88-vdW": [3.95, 3.95, -18.6, -11.4, -6.4], "RPBE": [0.95, 0.95, 13.0, 13.1, 13.1], "log10_prefactor": 23.3}], "SiH2Cl2*": [{"step": "SiH2Cl2* → SiH2Cl* + Cl*", "rev-vdW-DF2": [-1.69, 0.06, 12.3, 12.4, 12.5], "r²SCAN+rVV10": [-1.73, 0.09, 12.0, 12.1, 12.2], "optB88-vdW": [-1.67, 0.05, 12.4, 12.5, 12.6], "RPBE": [-1.35, 0.06, 12.3, 12.4, 12.4], "bonds_at_the_saddle": "Cl–Si 2.74 Å", "log10_prefactor": 12.9}, {"step": "SiH2Cl2* → SiHCl2* + H*", "values": "as above"}, {"step": "SiH2Cl2* → SiH2Cl2(g)", "rev-vdW-DF2": [2.7, 2.7, -10.9, -6.0, -2.6], "r²SCAN+rVV10": [2.83, 2.83, -12.4, -7.3, -3.7], "optB88-vdW": [2.6, 2.6, -9.9, -5.2, -1.9], "RPBE": [1.68, 1.68, -0.1, 2.9, 5.0], "log10_prefactor": 17.7}], "CH3CH(CH3)O*": [{"step": "CH3CH(CH3)O* → CH3CHCH3* + O*", "rev-vdW-DF2": [-2.36, 0.7, 7.4, 8.6, 9.4], "r²SCAN+rVV10": [-2.42, 0.84, 6.0, 7.4, 8.4], "optB88-vdW": [-2.32, 0.67, 7.8, 8.9, 9.7], "RPBE": [-1.71, 0.61, 8.3, 9.4, 10.1], "bonds_at_the_saddle": "C–O 2.06 Å", "log10_prefactor": 14.7}, {"step": "CH3CH(CH3)O* → CH3CH(CH2)O* + H*", "note": "In DFT further bonds parted beyond its top.", "rev-vdW-DF2": [-0.63, 1.0, 3.1, 4.7, 5.8], "r²SCAN+rVV10": [-0.67, 1.06, 2.5, 4.2, 5.4], "optB88-vdW": [-0.56, 1.05, 2.6, 4.3, 5.5], "RPBE": [-0.36, 1.14, 1.7, 3.5, 4.8], "bonds_at_the_saddle": "C–H 1.68 Å", "log10_prefactor": 13.5}, {"step": "CH3CH(CH3)O* → CH3C(CH3)O* + H*", "rev-vdW-DF2": [-0.48, 1.05, 2.9, 4.5, 5.7], "r²SCAN+rVV10": [-0.49, 1.13, 1.9, 3.8, 5.1], "optB88-vdW": [-0.45, 1.12, 2.1, 3.9, 5.2], "RPBE": [-0.42, 1.12, 2.1, 3.9, 5.2], "bonds_at_the_saddle": "C–H 1.74 Å", "log10_prefactor": 13.7}]}, "the_precursor_alone": {"about": "One dose and purge of the precursor on the clean face at 400 °C, in rev-vdW-DF2's simulation.", "gases_given_off_less_taken_up_per_nm2": {"CH3CHCH2(g)": 4.2, "H2(g)": 4.0, "CH3C(CH3)O(g)": 3.3, "Ti(CH3CH(CH3)O)4(g)": -2.0, "CH3CH2CH3(g)": 0.059}, "left_on_each_nm2": {"O*": 4.7, "H*": 2.1, "Ti*": 1.9, "CHCC*": 0.47}, "one_of_its_routes": "Ti(CH3CH(CH3)O)4(g) → Ti* + 2 CH3C(CH3)O(g) + 2 CH3CHCH2(g) + 2 H2(g) + 2 O*", "steps": [{"step": "Ti(CH3CH(CH3)O)4(g) → Ti(CH3CH(CH3)O)4*", "values": "as above"}, {"step": "Ti(CH3CH(CH3)O)4* → Ti(CH3CH(CH3)O)3* + CH3CH(CH3)O*", "values": "as above"}, {"step": "Ti(CH3CH(CH3)O)3* → Ti(CH3CH(CH3)O)2* + CH3CH(CH3)O*", "values": "as above"}, {"step": "Ti(CH3CH(CH3)O)2* → Ti(CH3CH(CH3)O)(CH3C(CH3)O)* + H*", "values": "as above"}, {"step": "Ti(CH3CH(CH3)O)(CH3C(CH3)O)* → Ti(CH3CH(CH3)O)* + CH3C(CH3)O*", "values": "as above"}, {"step": "Ti(CH3CH(CH3)O)* → Ti(CH3C(CH3)O)* + H*", "values": "as above"}, {"step": "Ti(CH3C(CH3)O)* → Ti* + CH3C(CH3)O*", "values": "as above"}, {"step": "CH3CH(CH3)O* → CH3CHCH3* + O*", "times": "2", "values": "as above"}, {"step": "CH3C(CH3)O* → CH3C(CH3)O(g)", "times": "2", "values": "as above"}, {"step": "CH3CHCH3* → CH3CHCH2* + H*", "times": "2", "rev-vdW-DF2": [-0.8, 0.82, 5.5, 6.8, 7.7], "r²SCAN+rVV10": [-0.83, 0.87, 5.0, 6.4, 7.3], "optB88-vdW": [-0.83, 0.86, 5.1, 6.4, 7.4], "RPBE": [-0.82, 0.89, 4.7, 6.1, 7.1], "bonds_at_the_saddle": "C–H 1.73 Å", "log10_prefactor": 14.0}, {"step": "CH3CHCH2* → CH3CHCH2(g)", "times": "2", "rev-vdW-DF2": [1.87, 1.87, -2.1, 1.3, 3.7], "r²SCAN+rVV10": [2.01, 2.01, -3.6, 0.1, 2.6], "optB88-vdW": [1.81, 1.81, -1.5, 1.8, 4.1], "RPBE": [0.86, 0.86, 8.6, 10.1, 11.2], "log10_prefactor": 17.7}, {"step": "2 H* → H2*", "times": "2", "values": "as above"}, {"step": "H2* → H2(g)", "times": "2", "values": "as above"}]}, "by_thermodynamics": {"about": "Each reactant's most favourable overall reaction by itself or with the film, whatever its rate, among the calculated solids and this network's gases, by rev-vdW-DF2's free energy at 300 °C.", "Ti(CH3CH(CH3)O)4": {"reaction": "116/5 Ti5Si3(s) + Ti(CH3CH(CH3)O)4(g) → 87/5 Ti5Si4(s) + 14 TiH2(s) + 12 TiC(s) + 4 TiO(s)", "electronic energy, and free energy at 200, 300 and 400 °C with each gas at 1 bar, in eV": {"rev-vdW-DF2": [-30.49, -29.0, -28.2, -27.38], "r²SCAN+rVV10": [-31.52, -30.03, -29.23, -28.42], "optB88-vdW": [-32.21, -30.71, -29.92, -29.1], "RPBE": [-17.06, -15.57, -14.77, -13.95]}, "agreement": "The functionals agree on the sign at 300 °C, where they differ by up to 15.15 eV, or 59% of its mean size."}, "SiH2Cl2": {"reaction": "13/5 Ti5Si3(s) + SiH2Cl2(g) → 11/5 Ti5Si4(s) + TiCl2(s) + TiH2(s)", "electronic energy, and free energy at 200, 300 and 400 °C with each gas at 1 bar, in eV": {"rev-vdW-DF2": [-3.36, -2.16, -1.93, -1.69], "r²SCAN+rVV10": [-3.45, -2.25, -2.01, -1.78], "optB88-vdW": [-3.49, -2.29, -2.06, -1.82], "RPBE": [-1.67, -0.47, -0.24, 0.0]}, "agreement": "The functionals agree on the sign at 300 °C, where they differ by up to 1.82 eV, or 117% of its mean size."}}, "decomposition_in_the_gas": {"method": "Single points in Gaussian bases in our DFT code, on PBE0-D3(BJ) structures, for the single steps that a search with the learned potential OrbMol-v2 found likeliest. Saddles have transition-state theory's rates, and bonds that break without one a ceiling, from rejoining at every collision. The rates are for 10 Pa of the vapour in 100 Pa of N2, and are forward ones alone, so less is lost where the products rejoin. Surfaces, chains and routes of several steps aren't counted, and can be far faster. Against 5 measured rates of silanes' and aluminium alkyls' eliminations at high pressure, the rates were off by a mean factor of 18.1 in ωB97M-V, 19.8 in PBE0-D3(BJ) and 86.0 in r²SCAN-D4. As free-energy barriers, in ωB97M-V, 8 differences between them of over 0.2 eV (0.68 on average) were 29% off, and 100% had the right sign. So ωB97M-V missed our pass mark (tenfold, with differences under 50% off and 85% right in sign). No transition metal's rate was checked, nor the slowing at low pressure. These rates aren't in the simulation.", "Ti(CH3CH(CH3)O)4": {"fastest_at_400_°C": "Ti(CH3CH(CH3)O)4 → TiH(CH3CH(CH3)O)3 + CH3C(CH3)O", "log10 of the calculated channels' forward rate per second at 200, 300 and 400 °C": {"ωB97M-V": [-7.2, -3.5, -0.9], "PBE0-D3(BJ)": [-8.4, -4.5, -1.8], "r²SCAN-D4": [-7.6, -3.8, -1.2], "ωB97M(2)": [-7.8, -4.0, -1.3]}}, "SiH2Cl2": {"fastest_at_400_°C": "SiH2Cl2 → SiHCl + HCl", "log10 of the calculated channels' forward rate per second at 200, 300 and 400 °C": {"ωB97M-V": [-18.9, -13.3, -9.4], "PBE0-D3(BJ)": [-17.4, -12.1, -8.4], "r²SCAN-D4": [-18.2, -12.7, -8.9], "ωB97M(2)": [-19.7, -14.0, -10.0], "CCSD(T)": [-19.3, -13.6, -9.7]}}}}, "simulated_growth": {"about": "Simulated every 25 °C. Growth is the metal's atoms a nm² in the last cycle, and counts from 0.15. It's unlimited, as in chemical vapour deposition, if it's over 30 or if a dose of the precursor by itself still deposits over a quarter as much after 200 to 1,900 s of it, on the shared steps, which lack any traps or routes that this cycle's add. That deposit may then still be changing, by tenfold or more. What one reactant deposits otherwise is named at about that share, and etching is a net loss of the metal. Such rates assume an endless supply of gas. Self-limited growth needn't be saturated, since the cycle may clear the residues that stop a reactant by itself. A window is where growth is self-limited, the metal's share of the deposit is within 9 at.% of the film's, the precursor doesn't go on depositing with its residues, and no foreign solid is named. One is named only if it's favoured at the end of every dose (in unlimited growth, of the precursor's), among the elements and the incomplete set of compounds, nearly all binary, that were calculated. The face also has to hold over one atom a nm² of each of its foreign elements, even if only in whole ligands, so a solid may be favoured within a window too. Of several, the one that gains most for each of its atoms is named, though another may be more stable. Where the cycles swing, and no solid passes that test in all of them, one that passes it in over half of them is named. All four functionals put every checked deposition from a halide, a carbonyl or RuO4 too far uphill, by about half of its enthalpy's mean size, so a lack of growth, or etching, may be false even where they agree.", "doubt": "The precursor's carbon has no sink in the model's main runs, so any that stays shuts the face, and limits the growth by assumption. A lack of deposition by the precursor alone, or a window's upper end, is therefore no sign that it's stable. In the other limit, if its carbon can also become graphite with no barrier, which may be too easy, the precursor alone still stops up to 650 °C in rev-vdW-DF2. Other residues, or fragments that don't reach bare C, can still shut the face, so that is no sign of stability either. At 175 and 250 to 275 °C in RPBE the cycles don't settle, but swing, and their mean is given. Such swings need the model's uniform layer, and may not be real. In rev-vdW-DF2 at 275 to 400 °C a dose converts or removes nearly all of the main solid in the one layer within reach, so with a deeper reach it might go on.", "rev-vdW-DF2": {"outcomes": {"50 to 150 °C": "no growth of Ti5Si3, with solid TiCl3 favoured", "175 °C": "no growth of Ti5Si3", "200 to 250 °C": "etching", "275 to 650 °C": "etching; a dose converts or removes nearly all of the main solid within reach, so the amounts may depend on that assumed depth"}, "°C": [100, 150, 200, 250, 300, 350, 400], "Ti in a cycle": [0, -0.012, -0.19, -2.2, -9.4, -9.4, -9.4], "Si in a cycle": [0, -0.0071, -0.11, -1.3, -5.6, -5.6, -5.6], "Ti from the precursor alone, with no sink for its carbon": [0, 0, 0, 0, 0, 0, 0], "Ti from the precursor alone, if its residues can form solids, and its carbon graphite, with no barrier": [0, 0, 0.013, 0, 0.016, 0.025, 0.014], "C left in broken ligands by its first dose": [6.3, 4.7, 4.3, 1.5], "at_175_°C_where_the_cycles_give_no_growth": {"left_on_each_nm2": {"O*": 5.9, "SiH2Cl*": 4.7, "Cl*": 0.76}}}, "r²SCAN+rVV10": {"°C": [100, 150, 200, 250, 300, 350, 400], "Ti in a cycle": [0, 0, 0], "Si in a cycle": [0, 0, 0, 0], "Ti from the precursor alone, with no sink for its carbon": [0, 0, 0, 0, 0, 0, 0], "Ti from the precursor alone, if its residues can form solids, and its carbon graphite, with no barrier": [0, 0, 0, 0.027, 0.0097, 0.022, 0.029], "C left in broken ligands by its first dose": [5.6, 4.7, 4.7, 1.5], "at_275_°C_where_the_cycles_give_no_growth": {"left_on_each_nm2": {"O*": 5.9, "SiH2Cl*": 4.4, "Cl*": 0.76}}}, "optB88-vdW": {"outcomes": {"50 to 150 °C": "no growth of Ti5Si3, with solid TiCl3 favoured", "175 °C": "no growth of Ti5Si3", "200 to 250 °C": "etching", "275 to 650 °C": "etching; a dose converts or removes nearly all of the main solid within reach, so the amounts may depend on that assumed depth"}, "°C": [100, 150, 200, 250, 300, 350, 400], "Ti in a cycle": [0, -0.01, -0.26, -9.4, -9.4, -9.4], "Si in a cycle": [0, -0.0062, -0.16, -2.5, -5.6, -5.6, -5.6], "Ti from the precursor alone, with no sink for its carbon": [0, 0, 0, 0, 0, 0, 0], "Ti from the precursor alone, if its residues can form solids, and its carbon graphite, with no barrier": [0, 0, 0.025, 0, 0.023, 0.015, 0.023], "still_changing_in_the_last_cycle": "125 °C", "C left in broken ligands by its first dose": [5.5, 3.8, 1.3, 1.3], "at_175_°C_where_the_cycles_give_no_growth": {"left_on_each_nm2": {"O*": 6.1, "H*": 4.8, "SiH2Cl*": 2.8, "Cl*": 1.6}}}, "RPBE": {"outcomes": {"50 to 125 °C": "no growth of Ti5Si3, with solid TiCl3 favoured", "150 °C": "etching", "175 °C": "etching; a dose converts or removes nearly all of the main solid within reach, so the amounts may depend on that assumed depth", "200 to 225 °C": "no growth of Ti5Si3, with solid TiCl3 favoured", "250 °C": "etching, with solid TiCl3 favoured; a dose converts or removes nearly all of the main solid within reach, so the amounts may depend on that assumed depth", "275 to 650 °C": "etching; a dose converts or removes nearly all of the main solid within reach, so the amounts may depend on that assumed depth"}, "°C": [100, 150, 200, 250, 300, 350, 400], "Ti in a cycle": [0, -1.8, 0, -0.4, -9.4, -9.4, -9.4], "Si in a cycle": [0, -1.1, 0, -0.24, -5.6, -5.6, -5.6], "Ti from the precursor alone, with no sink for its carbon": [0, 0, 0, 0, 0, 0, 0], "Ti from the precursor alone, if its residues can form solids, and its carbon graphite, with no barrier": [0, 0, 0, 0, 0, 0, 0], "where_the_layer_swings_from_cycle_to_cycle_so_that_the_last_ones'_mean_is_given": "175 and 250 to 275 °C", "C left in broken ligands by its first dose": [0.27, 0, 0, 0, 0, 0, 0], "at_225_°C_where_the_cycles_give_no_growth": {"left_on_each_nm2": {"Cl*": 6.1, "H*": 2.2, "O*": 0.74}}}, "rev-vdW-DF2, if every adsorbate crowds every other": {"50 to 150 °C": "no growth of Ti5Si3, with solid TiCl3 favoured", "175 °C": "no growth of Ti5Si3, with solid Ti2O3 favoured", "200 °C": "no growth of Ti5Si3, with solid TiCl3 favoured", "225 to 250 °C": "etching, with solid TiCl3 favoured", "275 °C": "etching, with solid Ti2O3 favoured", "300 °C": "etching; a dose converts or removes nearly all of the main solid within reach, so the amounts may depend on that assumed depth", "325 °C": "etching, with solid Ti7Cl16 favoured; a dose converts or removes nearly all of the main solid within reach, so the amounts may depend on that assumed depth", "350 to 650 °C": "etching; a dose converts or removes nearly all of the main solid within reach, so the amounts may depend on that assumed depth"}, "rev-vdW-DF2, if a metal atom can join or leave the film with one halogen, as at a kink": {"50 to 125 °C": "no growth of Ti5Si3, with solid TiCl3 favoured", "150 °C": "no growth of Ti5Si3", "175 to 200 °C": "etching", "225 to 650 °C": "etching; a dose converts or removes nearly all of the main solid within reach, so the amounts may depend on that assumed depth"}}, "one_simulated_cycle": {"about": "Cycle 100 of rev-vdW-DF2's simulation at 400 °C, on each nm². Only the largest amounts are given.", "doses": [{"dose": "Ti(CH3CH(CH3)O)4", "gases_given_off_less_taken_up": {"H2(g)": 0.0086}, "left_after_its_purge": {"O*": 5.4, "Cl*": 2.4, "H*": 2.1, "CHCC*": 0.47, "TiCl3*": 0.37}, "change_in_solids": {"TiSi(s)": 3.6, "Ti5Si3(s)": -1.9, "Ti5Si4(s)": 1.1}}, {"dose": "SiH2Cl2", "gases_given_off_less_taken_up": {"SiH2Cl2(g)": -140000, "SiHCl3(g)": 71000, "SiH3Cl(g)": 71000, "SiCl2(g)": 3000, "H2(g)": 3000, "SiH4(g)": 95, "TiCl4(g)": 9.4}, "left_after_its_purge": {"O*": 5.4, "Cl*": 2.5, "H*": 2.1, "Si*": 1.8, "SiCl2*": 0.48, "CHCC*": 0.47}, "change_in_solids": {"TiSi(s)": -3.6, "Ti5Si4(s)": -1.1}}]}, "simulated_window_up_to_400_°C": {"rev-vdW-DF2": "none", "r²SCAN+rVV10": "none", "optB88-vdW": "none", "RPBE": "none", "agreement": "No functional has one.", "rev-vdW-DF2, if every adsorbate crowds every other": "none", "rev-vdW-DF2, if a metal atom can join or leave the film with one halogen, as at a kink": "none"}}